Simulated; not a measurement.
{"formula": "YPd", "space_group": "Cmcm", "property": "Raman spectrum", "method": {"name": "harmonic modes at Γ, from force constants by perturbation theory in r²SCAN", "program": "The DFT code, with our own scripts for the modes and their symmetries", "known_error": "In our tests on 8 metals, half of 23 measured Raman lines were met within 2.1%, but three were 13 to 15% off."}, "notes": ["The lines' areas aren't calculated.", "The k-points can move a metal's low modes far: in our tests a denser mesh raised one by half in one metal, and made a large imaginary one real in another."], "caution": "Some of these results are doubtful; see the notes after them.", "structure": {"cell": {"a": 3.726, "b": 10.484, "c": 4.568}, "sites": [["Y", "4c", 0, 0.1371, 0.25], ["Pd", "4c", 0, 0.4146, 0.25]], "relaxed_in": "r²SCAN", "starting_structure": "a calculated one from the Materials Project"}, "values": {"lines_allowed_by_symmetry": 6, "strongest_line_cm-1": null, "strongest_line_percent_of_area": null, "strongest_line_efficiency_1e-9_per_cm_per_sr": null, "total_efficiency_1e-9_per_cm_per_sr": null, "lines": [{"frequency_cm-1": 92, "symmetry": "B1g", "kinetic_energy_and_motion": "Pd 91%"}, {"frequency_cm-1": 112, "symmetry": "Ag", "kinetic_energy_and_motion": "Pd 83%, Y 17%"}, {"frequency_cm-1": 113, "symmetry": "B3g", "kinetic_energy_and_motion": "Pd 63%, Y 37%"}, {"frequency_cm-1": 124, "symmetry": "B1g", "kinetic_energy_and_motion": "Y 91%"}, {"frequency_cm-1": 156, "symmetry": "B3g", "kinetic_energy_and_motion": "Y 63%, Pd 37%"}, {"frequency_cm-1": 169, "symmetry": "Ag", "kinetic_energy_and_motion": "Y 83%, Pd 17%"}], "optical_modes_by_where_symmetry_allows_them": {"Raman": "2Ag + 2B1g + 2B3g", "infrared": "B1u + B2u + B3u"}}, "ground_state": {"method": "r²SCAN", "program": "dft", "energy_above_hull_meV_per_atom": 0, "magnetic_order": "none"}, "notes_on_the_results": {"notes": ["In r²SCAN the crystal has no gap, so any laser would be in resonance.", "A separate calculation of its harmonic spectrum, by frozen waves, found no imaginary mode at its own wavevectors."]}, "run_times": {"this_property": ["r²SCAN DFPT Γ-point phonons with their ground state (4 atoms, 2,352 k-points): 5.0 min on 16 vCPUs (AMD EPYC)."]}}